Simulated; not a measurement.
{"formula": "Sc4Bi2SbSe", "space_group": "P2/m", "property": "plasma frequency and Fermi velocity", "method": {"name": "r²SCAN+rVV10", "program": "The DFT code and BoltzTraP2 26.3.1", "known_error": "In our tests on 28 metals, its plasma frequencies missed the measured ones by 13% in the median and were mostly too high, most of all in the magnets Fe and FeSn, at 1.7 and 2.6 times the measured."}, "notes": ["BoltzTraP2 interpolated the bands from 732 irreducible k-points. The sums over the Fermi surface are at 300 K, without spin–orbit coupling. The plasma frequency is Drude's, unscreened. All electrons are taken to have one mean free path λ, which isn't calculated. Correlations that make electrons heavier are left out."], "structure": {"cell": {"a": 7.126, "b": 4.109, "c": 7.146, "beta": 109.3}, "sites": [["Sc", "2m", 0.2516, 0, 0.7387], ["Sc", "2n", 0.259, 0.5, 0.2636], ["Bi", "1a", 0, 0, 0], ["Bi", "1e", 0.5, 0.5, 0], ["Sb", "1f", 0, 0.5, 0.5], ["Se", "1g", 0.5, 0, 0.5]], "relaxed_in": "r²SCAN+rVV10", "starting_structure": "a calculated one from the Alexandria database"}, "values": {"plasma_frequency_eV": 3.37, "rms_fermi_velocity_1e5_m_per_s": 5.78, "resistivity_times_mean_free_path_1e-16_ohm_m2": 25.2, "lowest_plasma_frequency_eV": 3.23, "highest_plasma_frequency_eV": 3.49, "resistivity_times_mean_free_path_along_best_axis_1e-16_ohm_m2": 23.8, "resistivity_times_mean_free_path_along_worst_axis_1e-16_ohm_m2": 26.6}, "ground_state": {"method": "r²SCAN+rVV10", "program": "dft", "energy_above_hull_meV_per_atom": 34, "magnetic_order": "none"}, "notes_on_the_results": {"notes": ["The plasma frequency is 3.49 eV along b, 3.39 at 14° from a and 3.23 at 14° from the normal to the ab plane, with a root mean square of 3.37. On their own k-mesh, these sums have 0.32 states per eV and atom at the Fermi level.", "The resistivity times λ is 23.8 × 10⁻¹⁶ Ω m² along b, 25.4 at 2° from a and 26.6 at 2° from the normal to the ab plane, with a harmonic mean of 25.2."]}, "run_times": {"this_property": ["r²SCAN+rVV10 single point with band energies, 5 runs (8 atoms, 240 k-points): from 10 s (bands at 113 k-points) to 22 s (bands at 732 k-points) on 16 vCPUs (AMD EPYC), summing to 77 s.", "BoltzTraP2, band interpolation and Boltzmann transport, 3 runs (8 atoms, 6 bands): from 4 s (113 irreducible k-points) to 5 s (732 irreducible k-points) on 4 vCPUs (AMD EPYC), summing to 13 s.", "Together these used 21 vCPU-minutes."]}}